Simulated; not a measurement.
{"film": "amorphous Zr₂Al₂O₇", "guest": "Fe", "method": "Plane-wave PAW DFT in our DFT code, at Γ, in fixed periodic cells with one added atom of the guest. Many starts were proposed by a learned potential, and r²SCAN found every structure here, with a cutoff of 330 eV, coarse grids and a held total spin. Energies are single points at those structures, with a free spin and the program's search for lower electronic states, in r²SCAN, r²SCAN+rVV10 and PBEsol at 570 eV, and in HSE06 and DD-PBE0 at 510 eV. (The cutoffs are smooth, and the program's warnings quote their upper ends, 10% higher.) Another method may prefer another site, spin or path than r²SCAN's. DD-PBE0 is PBE0 with 1/ε∞ of exact exchange, here 0.26. A full shell with a wide gap was tested for a magnetic state only in r²SCAN. There is no spin–orbit coupling, and no thermal or zero-point term. A cell's highest filled and lowest empty Kohn–Sham levels are given where they lie at the guest, shifted for its images, which can put them outside the gap.", "cells": "The film is modelled by 6 periodic cells, with no surface, which were chosen from 8 for a low energy and a wide gap. First the learned potential PET-MAD-S 1.6 quenched them from the melt at a median rate of about 60 K/ps, with springs to keep hot anions from pairing. r²SCAN, in an earlier build of our DFT code, then aged each by keeping whichever of over 100 local disturbances lowered it, and r²SCAN+rVV10 relaxed it to zero stress. This record uses 2 of them.", "check_against_measurements": "We found no measured energy of solution or charge level to check these against. Ten ions' bonds in silica, two silicate glasses and As₂Se₃ were a mean of 3.7% from those in X-ray absorption, and mostly too long, which missed our mark of 3%. The measured ions have compensating charges nearby, which these lack, and six are in a glass of another composition.", "known_errors": "Cells scatter by a median 0.14 eV, and in 10 trials another seed's first search moved the stablest energy by a mean of 0.15 eV (each about 6% of a typical one), and at worst by 0.65 eV. In cells four times as large, 9 energies at charge +1 moved by a mean of 0.02 eV (about 1%), 16 at +2 by 0.10 eV (2%), and 10 at higher charges by 0.25 eV (5%), and at worst by 0.53 eV. About a tenth of charged sites have a potential that is centred away from the guest, and can be further off. VASP's r²SCAN, at the same structures, differed from 21 energies of solution by a mean of 0.04 eV (1.5%). A search twice as hard found a site over 0.1 eV lower for 16 of 81 charges, and ended that much higher for 3. Real films have rarer and deeper sites, and other defects, than a few small cells do, and their density may differ.", "film_alone": {"atoms_in_a_cell": {"Al": 20, "O": 70, "Zr": 20}, "density_g_per_cm3": 4.74, "r²SCAN_permittivity_at_Γ_as_a_median_of_three_cells": {"static": 15.85, "optical": 3.91}, "gap_at_Γ_eV": {"r²SCAN": 4.27, "r²SCAN+rVV10": 4.26, "PBEsol": 3.74, "HSE06": 5.4, "DD-PBE0": 6.26}}, "definitions": "An energy of solution is that of moving one atom from its own crystal (ferromagnetic bcc Fe, relaxed in each semilocal method on a dense mesh), or from the vacuum, to the lowest site found in a cell. Any electrons go to or from the middle of that method's gap. A real contact sets another Fermi level, and each eV higher adds the charge × 1 eV, so a negative energy needn't mean that the metal dissolves. A charge is the whole cell's, and needn't be the guest's oxidation state. Its images are corrected by Kumagai and Oba's scheme. Charges from −1 to +3 were tried. A learned potential relaxed over 100 starts in a cell, in its voids and its bonds, and at each charge r²SCAN relaxed the lowest few and some others. In cell 1 r²SCAN also started from low sites found there for Ir, W and Pt. In cell 2 r²SCAN also started from low sites found there for Sn, Ti and Ge. The guest replaces no atom, so a slow reaction with the film could end lower. A charge has values only if r²SCAN leaves no loose electron, hole or spin in the film in at least half of the cells, though the film's own bonds may take up or give a pair of electrons. A level under 0 or over the gap lies in a band. Two of the film's atoms count as bonded up to 0.33 Å over their covalent radii's sum, unless both are Si, Ge, B or P and they share two or more N, O or C neighbours. A bond is listed as broken or made only if their distance also changes by over 0.5 Å, and a metal's contacts with metals, Si or Ge aren't listed.", "stablest_charge_at_mid-gap": {"r²SCAN": "+2", "r²SCAN+rVV10": "+2", "PBEsol": "+2", "HSE06": "+2", "DD-PBE0": "+2"}, "its_mean_energy_of_solution_eV": {"from_its_crystal": {"r²SCAN": 0.42, "r²SCAN+rVV10": 0.29, "PBEsol": 1.13}, "from_the_free_atom": {"r²SCAN": -4.2, "r²SCAN+rVV10": -4.6, "PBEsol": -4.53, "HSE06": -4.03, "DD-PBE0": -4.08}}, "references'_moments_μB": {"the_free_atom": 4.0, "an_atom_of_its_crystal": {"r²SCAN": 2.6, "r²SCAN+rVV10": 2.6, "PBEsol": 2.1}}, "mean_charge_levels_over_the_valence_edge_eV": {"r²SCAN": {"+3/+2": 1.55, "+2/+1": 2.91, "+1/−1": 3.5}, "r²SCAN+rVV10": {"+3/+2": 1.55, "+2/+1": 2.93, "+1/0": 3.47, "0/−1": 3.49}, "PBEsol": {"+3/+2": 1.22, "+2/+1": 2.36, "+1/0": 3.03, "0/−1": 3.21}, "HSE06": {"+3/+2": 2.1, "+2/+1": 3.92, "+1/−1": 4.33}, "DD-PBE0": {"+3/+2": 2.54, "+2/+1": 4.4, "+1/−1": 4.79}}, "methods_agree_on": {"the_stablest_charge": true, "the_sign_from_its_crystal": true, "the_sign_from_the_free_atom": true}, "by_charge": {"−1": {"mean_from_its_crystal_eV": {"r²SCAN": 3.93, "r²SCAN+rVV10": 3.8, "PBEsol": 4.12}, "mean_from_the_free_atom_eV": {"r²SCAN": -0.69, "r²SCAN+rVV10": -1.09, "PBEsol": -1.54, "HSE06": 0.45, "DD-PBE0": 0.49}, "r²SCAN_lowest_sites": {"cell 1": {"from_its_crystal_eV": 4.1, "charge_correction_in_that_eV": 0.02, "film's_bonds_changed": {"broken": {"Al–O": 1, "Zr–O": 3}, "made": {"Al–O": 2, "Zr–O": 2}}, "neighbours_Å": "O 1.92, O 2.02, O 2.41, O 2.42, Al 2.52, Al 2.75, Zr 2.75", "guest's_Bader_charge_e": 0.17, "cell's_moment_μB": 3.0, "guest's_Hirshfeld_moment_μB": 2.82, "highest_filled_level": {"over_the_film's_valence_edge_eV": 2.88, "share_on_the_guest": 0.29}, "lowest_empty_level": {"over_the_film's_valence_edge_eV": 4.06, "share_on_the_guest": 0.27}, "atoms_within_3.6_Å_of_the_guest_xyz": "O 1.69 -0.15 0.89; O -0.04 1.72 -1.07; O -0.84 -2.20 -0.49; O 0.00 -0.71 -2.32; Al 0.86 -2.06 -1.18; Zr -2.05 1.71 -0.46; Al -1.87 -1.15 -1.65; Zr -1.71 -0.46 2.10; Al 1.20 -0.34 2.55; O 0.04 -1.64 2.60; O 2.16 2.35 0.30; O 0.01 0.86 3.09; O -2.06 1.91 1.56; Zr 0.96 1.09 -2.89; O 2.71 -1.32 -1.33; Zr 3.30 0.61 -0.15; O -2.84 0.40 -1.86; O 1.67 -3.10 0.05"}, "cell 2": {"from_its_crystal_eV": 3.76, "charge_correction_in_that_eV": 0.05, "film's_bonds_changed": {"broken": {"Al–O": 3, "Zr–O": 10}, "made": {"Al–O": 5, "Zr–O": 8}}, "neighbours_Å": "O 1.99, O 2.06, O 2.10, O 2.15, O 2.32", "guest's_Bader_charge_e": 1.06, "cell's_moment_μB": 3.0, "guest's_Hirshfeld_moment_μB": 3.17, "highest_filled_level": {"over_the_film's_valence_edge_eV": 3.34, "share_on_the_guest": 0.73}, "atoms_within_3.6_Å_of_the_guest_xyz": "O 1.01 1.04 -1.37; O -1.34 1.41 0.66; O 1.80 -1.07 -0.14; O -1.58 0.06 -1.46; O 1.08 0.34 2.03; Zr 0.56 -2.58 0.64; Al -2.53 1.22 -0.61; O -0.92 -2.05 2.02; Zr 2.75 0.11 -1.74; Al -1.28 -0.55 -3.03; Al 1.27 2.71 -1.71; Zr 3.11 -0.60 1.48"}}}, "0": {"mean_from_its_crystal_eV": {"r²SCAN": 2.58, "r²SCAN+rVV10": 2.44, "PBEsol": 2.78}, "mean_from_the_free_atom_eV": {"r²SCAN": -2.04, "r²SCAN+rVV10": -2.45, "PBEsol": -2.88, "HSE06": -0.96, "DD-PBE0": -0.93}, "r²SCAN_lowest_sites": {"cell 1": {"from_its_crystal_eV": 2.78, "film's_bonds_changed": {"made": {"Al–O": 1, "Zr–O": 1}}, "neighbours_Å": "O 2.01, O 2.02, O 2.13, O 2.24, Zr 2.47, O 2.53, Zr 2.89", "guest's_Bader_charge_e": 0.68, "cell's_moment_μB": 2.0, "guest's_Hirshfeld_moment_μB": 2.6, "highest_filled_level": {"over_the_film's_valence_edge_eV": 2.77, "share_on_the_guest": 0.55}, "atoms_within_3.6_Å_of_the_guest_xyz": "O 0.18 0.57 -1.92; O -1.81 0.65 0.62; O 0.34 -0.39 2.06; O 1.64 -1.49 -0.32; Zr -1.87 0.72 -1.44; O 0.30 2.33 0.95; O 2.31 1.09 -0.45; Al 1.39 -1.71 1.43; Zr 0.81 2.44 -1.20; Zr -1.60 -1.86 1.53; Al 0.89 1.42 2.36; O -1.30 2.74 -1.16; O 0.25 -2.99 1.52; O 0.30 -1.79 -2.97; O -0.69 -3.24 -1.24"}, "cell 2": {"from_its_crystal_eV": 2.38, "film's_bonds_changed": {"broken": {"Zr–O": 2}, "made": {"Al–O": 1, "Zr–O": 3}}, "neighbours_Å": "O 2.06, O 2.08, O 2.08, O 2.29, O 2.31, Zr 2.57", "guest's_Bader_charge_e": 1.08, "cell's_moment_μB": 4.0, "guest's_Hirshfeld_moment_μB": 3.11, "atoms_within_3.6_Å_of_the_guest_xyz": "O 1.22 -1.55 0.60; O -1.83 -0.97 0.16; O 0.49 1.95 -0.53; O -0.84 1.25 1.72; O -0.16 0.31 -2.28; Zr 1.02 -1.81 -1.51; Al -0.24 2.79 1.07; O 2.44 -0.30 -1.93; Al 1.46 1.11 -2.60; Al -3.23 0.11 0.02; O -2.72 1.30 -1.17; Zr -1.15 2.42 -1.90; O -0.35 -1.14 3.09; O -0.77 -2.06 -2.53; Al 2.87 -1.26 1.37; O 3.09 1.38 0.55; Zr -1.93 0.23 2.95"}}}, "+1": {"mean_from_its_crystal_eV": {"r²SCAN": 1.2, "r²SCAN+rVV10": 1.09, "PBEsol": 1.62}, "mean_from_the_free_atom_eV": {"r²SCAN": -3.43, "r²SCAN+rVV10": -3.79, "PBEsol": -4.04, "HSE06": -2.81, "DD-PBE0": -2.82}, "r²SCAN_lowest_sites": {"cell 1": {"from_its_crystal_eV": 1.4, "charge_correction_in_that_eV": 0.1, "film's_bonds_changed": {"broken": {"Zr–O": 3}, "made": {"Al–O": 1, "Zr–O": 3}}, "neighbours_Å": "O 1.97, O 2.04, O 2.13, O 2.16, O 2.23, O 2.57, Al 2.60", "guest's_Bader_charge_e": 0.89, "cell's_moment_μB": 3.0, "guest's_Hirshfeld_moment_μB": 3.03, "highest_filled_level": {"over_the_film's_valence_edge_eV": 2.5, "share_on_the_guest": 0.76}, "atoms_within_3.6_Å_of_the_guest_xyz": "O 0.06 0.00 1.97; O 1.74 -0.89 -0.56; O 0.29 1.12 -1.79; O -1.31 1.71 0.16; O -0.52 -1.30 -1.74; O 1.39 2.12 0.39; Al -2.60 0.18 -0.05; Zr -1.35 -1.69 1.92; Zr 2.41 1.18 -1.15; Al -0.94 0.19 -2.84; O -2.42 0.16 1.81; Zr -1.08 1.93 2.19; Al 1.46 -0.67 2.79; O -2.70 -1.77 0.19; Zr -0.11 3.05 -1.15; O -2.68 0.29 -1.90; Zr 1.46 -1.83 -2.45; Zr -1.36 -3.00 -1.08; O -0.56 -3.37 0.77"}, "cell 2": {"from_its_crystal_eV": 0.99, "charge_correction_in_that_eV": 0.13, "film's_bonds_changed": {"broken": {"Al–O": 2, "Zr–O": 1}, "made": {"Al–O": 3, "Zr–O": 1}}, "neighbours_Å": "O 1.92, O 1.99, O 2.00, O 2.22, O 2.39, Zr 2.67", "guest's_Bader_charge_e": 1.08, "cell's_moment_μB": 3.0, "guest's_Hirshfeld_moment_μB": 3.04, "highest_filled_level": {"over_the_film's_valence_edge_eV": 2.24, "share_on_the_guest": 0.64}, "lowest_empty_level": {"over_the_film's_valence_edge_eV": 3.84, "share_on_the_guest": 0.47}, "atoms_within_3.6_Å_of_the_guest_xyz": "O -0.53 -1.84 -0.02; O -0.18 0.83 1.80; O 1.27 1.49 -0.45; O 0.50 -0.20 -2.16; O -2.03 0.77 -1.00; Zr 1.32 -2.02 -1.10; Zr -0.42 1.94 -1.79; Al 0.49 2.37 1.22; O -0.54 3.16 -0.04; Al -3.22 0.40 0.23; O 2.09 -2.38 0.80; Al 2.15 0.61 -2.43; Zr -1.24 -0.26 3.11; O -2.91 0.27 1.89; O 3.02 -0.83 -1.66; O 0.41 -1.58 3.18"}}}, "+2": {"mean_from_its_crystal_eV": {"r²SCAN": 0.42, "r²SCAN+rVV10": 0.29, "PBEsol": 1.13}, "mean_from_the_free_atom_eV": {"r²SCAN": -4.2, "r²SCAN+rVV10": -4.6, "PBEsol": -4.53, "HSE06": -4.03, "DD-PBE0": -4.08}, "r²SCAN_lowest_sites": {"cell 1": {"from_its_crystal_eV": 0.77, "charge_correction_in_that_eV": 0.43, "film's_bonds_changed": {"broken": {"Zr–O": 3}, "made": {"Al–O": 1, "Zr–O": 2}}, "neighbours_Å": "O 1.96, O 1.98, O 2.01, O 2.09, O 2.24, O 2.32, Zr 2.73", "guest's_Bader_charge_e": 1.39, "cell's_moment_μB": 4.0, "guest's_Hirshfeld_moment_μB": 3.52, "highest_filled_level": {"over_the_film's_valence_edge_eV": 1.29, "share_on_the_guest": 0.73}, "lowest_empty_level": {"over_the_film's_valence_edge_eV": 2.98, "share_on_the_guest": 0.75}, "atoms_within_3.6_Å_of_the_guest_xyz": "O 1.58 -1.06 -0.44; O -0.11 -0.24 1.96; O 0.13 1.01 -1.73; O -1.48 1.46 0.25; O -0.65 -1.41 -1.61; O 1.18 1.93 0.49; Zr 2.28 1.06 -1.09; Al -2.79 0.08 0.07; Al -1.12 0.04 -2.75; Zr -0.28 2.94 -1.05; Zr -1.27 1.74 2.31; O -2.62 -1.77 0.23; Zr -1.58 -1.87 2.08; O -2.61 0.00 1.95; Al 1.26 -0.86 2.89; Zr 1.31 -1.98 -2.35; O -2.86 0.15 -1.78; O 2.48 0.44 2.57"}, "cell 2": {"from_its_crystal_eV": 0.07, "charge_correction_in_that_eV": 0.4, "film's_bonds_changed": {"broken": {"Zr–O": 3}, "made": {"Al–O": 1, "Zr–O": 3}}, "neighbours_Å": "O 1.95, O 2.00, O 2.14, O 2.23, O 2.23", "guest's_Bader_charge_e": 1.44, "cell's_moment_μB": 4.0, "guest's_Hirshfeld_moment_μB": 3.6, "highest_filled_level": {"over_the_film's_valence_edge_eV": 1.52, "share_on_the_guest": 0.78}, "lowest_empty_level": {"over_the_film's_valence_edge_eV": 3.18, "share_on_the_guest": 0.81}, "atoms_within_3.6_Å_of_the_guest_xyz": "O -1.65 -1.02 0.19; O 0.65 1.84 -0.44; O 1.36 -1.56 0.53; O -0.06 0.30 -2.21; O -0.68 1.17 1.78; Zr 1.32 -2.11 -1.53; Al -0.08 2.72 1.16; O -2.56 1.25 -1.10; Al -3.08 0.06 0.09; Al 1.60 1.01 -2.52; O 2.54 -0.44 -1.83; Zr -0.99 2.37 -1.87; O -0.51 -2.12 -2.45; O -0.17 -1.23 3.16; Al 2.96 -1.27 1.36; O 3.21 1.26 0.63; Zr -1.77 0.14 3.04"}}}, "+3": {"mean_from_its_crystal_eV": {"r²SCAN": 1.01, "r²SCAN+rVV10": 0.87, "PBEsol": 1.78}, "mean_from_the_free_atom_eV": {"r²SCAN": -3.62, "r²SCAN+rVV10": -4.02, "PBEsol": -3.88, "HSE06": -3.42, "DD-PBE0": -3.49}, "r²SCAN_lowest_sites": {"cell 1": {"from_its_crystal_eV": 1.52, "charge_correction_in_that_eV": 0.94, "film's_bonds_changed": {"made": {"Al–O": 1}}, "neighbours_Å": "O 1.92, O 1.94, O 1.98, O 1.99, O 2.11, O 2.18", "guest's_Bader_charge_e": 1.8, "cell's_moment_μB": 5.0, "guest's_Hirshfeld_moment_μB": 4.0, "highest_filled_level": {"over_the_film's_valence_edge_eV": -0.03, "share_on_the_guest": 0.32}, "lowest_empty_level": {"over_the_film's_valence_edge_eV": 1.43, "share_on_the_guest": 0.78}, "atoms_within_3.6_Å_of_the_guest_xyz": "O -1.88 -0.34 -0.06; O -0.24 0.52 -1.86; O 0.00 -0.50 1.91; O 1.18 -1.57 -0.31; O 1.82 0.96 -0.47; O -0.25 1.99 0.83; Al 0.97 -1.93 1.43; Al 0.48 1.37 2.37; Zr 0.42 2.50 -1.34; Zr -2.27 0.69 -1.94; O 2.22 1.01 2.18; Zr -2.10 -2.06 1.45; Zr 3.08 -0.75 -1.11; O -1.66 2.64 -1.28; O -0.25 -3.12 1.40; O -0.20 -1.86 -2.98"}, "cell 2": {"from_its_crystal_eV": 0.49, "charge_correction_in_that_eV": 0.85, "film's_bonds_changed": {"broken": {"Al–O": 1, "Zr–O": 3}, "made": {"Al–O": 1, "Zr–O": 3}}, "neighbours_Å": "O 1.90, O 1.95, O 1.97, O 2.00, O 2.15", "guest's_Bader_charge_e": 1.83, "cell's_moment_μB": 5.0, "guest's_Hirshfeld_moment_μB": 4.06, "highest_filled_level": {"over_the_film's_valence_edge_eV": -0.41, "share_on_the_guest": 0.27}, "lowest_empty_level": {"over_the_film's_valence_edge_eV": 1.65, "share_on_the_guest": 0.79}, "atoms_within_3.6_Å_of_the_guest_xyz": "O 1.39 -1.27 0.23; O -1.60 -1.11 0.10; O 0.67 1.78 -0.49; O -0.63 1.01 1.61; O 0.03 0.15 -2.14; Al -0.03 2.63 1.10; O -2.49 1.16 -1.16; Al -3.04 -0.02 0.02; Zr 1.41 -2.23 -1.65; Zr -0.94 2.32 -1.93; Al 1.67 0.89 -2.58; O -0.13 -1.36 3.06; O 2.66 -0.56 -2.00; O -0.41 -2.23 -2.54; Al 2.94 -1.29 1.19; Zr -1.75 -0.04 3.00; O 3.28 1.14 0.56"}}}}, "doubts": ["Some of these results are doubtful; see the notes after them."], "notes_on_the_results": {"doubts": ["At charge −1 in cell 2, in r²SCAN, r²SCAN+rVV10, PBEsol, HSE06 and DD-PBE0, an electron lies in the film, away from the guest.", "At charge 0 in cell 2, in r²SCAN, r²SCAN+rVV10, PBEsol, HSE06 and DD-PBE0, an electron lies in the film, away from the guest."]}, "run_times": ["the guest's starting places, by geometry alone, 2 runs: 5 to 7 s each on 4 vCPUs (AMD EPYC 9755).", "relaxations with a learned potential, and not DFT, 20 runs (111 atoms): 6 to 19 s each on one shared H100.", "relaxations at each charge, in r²SCAN at the searches' cutoff, in our DFT code, 2 runs (111 atoms): 211 to 356 s each on one H100.", "relaxations at each charge, in r²SCAN at the searches' cutoff, in our DFT code, 10 runs (111 atoms): 1,092 to 2,660 s each on 4 vCPUs (AMD EPYC 9755).", "single points in r²SCAN, then r²SCAN+rVV10, then PBEsol, with the search for lower states, in our DFT code, 12 runs (110 to 111 atoms): 90 to 486 s each on 8 vCPUs (AMD EPYC, AMD EPYC 9755).", "single points in HSE06, then DD-PBE0, with the search for lower states, in our DFT code, 2 runs (110 atoms): 14 to 20 s each on one H200.", "relaxations of the film with the guest taken out, in r²SCAN at the searches' cutoff, in our DFT code, 3 runs (110 atoms): 158 to 474 s each on 4 vCPUs (AMD EPYC 9755).", "single points in r²SCAN, with the search for lower states, in our DFT code, 3 runs (110 atoms): 132 to 243 s each on 8 vCPUs (AMD EPYC 9755).", "single points in HSE06, then DD-PBE0, with the search for lower states, in our DFT code, 10 runs (111 atoms): 29 to 56 s each on one H100.", "the free atom in r²SCAN, in our DFT code (1 atoms): 56 s on 8 vCPUs (AMD EPYC).", "the free atom in r²SCAN+rVV10, in our DFT code (1 atoms): 90 s on 8 vCPUs (AMD EPYC).", "the free atom in PBEsol, in our DFT code (1 atoms): 75 s on 8 vCPUs (AMD EPYC).", "the free atom in HSE06, in our DFT code (1 atoms): 60 s on 8 vCPUs (AMD EPYC).", "the free atom in DD-PBE0, in our DFT code (1 atoms): 126 s on 8 vCPUs (AMD EPYC 9755).", "the guest's own crystal, relaxed in r²SCAN, in our DFT code (1 atoms): 8 s on 8 vCPUs (AMD EPYC).", "the guest's own crystal, relaxed in r²SCAN+rVV10, in our DFT code (1 atoms): 10 s on 8 vCPUs (AMD EPYC).", "the guest's own crystal, relaxed in PBEsol, in our DFT code (1 atoms): 7 s on 8 vCPUs (AMD EPYC)."]}